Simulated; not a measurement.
{"formula": "K4MgH6", "space_group": "P4/mnc", "property": "refractive index and optical absorption", "method": {"name": "r²SCAN by independent particles, moved to HSE06's gap, without excitons, local fields, phonons or spin–orbit coupling", "program": "dft", "known_error": "In our tests on 54 crystals with direct gaps over 1.2 eV, it missed the refractive index measured below the gap by 3% on average, while Abbe numbers were about a quarter too high, and absorption near the edge was often only half the measured."}, "notes": ["The onsets share the error of HSE06's gap. In our tests on 150 semiconductors to which it gave 1 to 4 eV, HSE06 missed the measured gap by 0.3 eV on average, and was up to about 1 eV too narrow in ionic ones.", "The remaining notes are on the crystal's structure and ground state.", "The gap in r²SCAN is typically 20 to 30% too narrow, by our tests."], "structure": {"cell": {"a": 7.41, "c": 7.779}, "sites": [["K", "8g", 0.1721, 0.6721, 0.25], ["Mg", "2a", 0, 0, 0], ["H", "4e", 0, 0, 0.2491], ["H", "8h", 0.0843, 0.2697, 0]], "relaxed_in": "r²SCAN", "starting_structure": "a calculated one from the Alexandria database"}, "values": {"refractive_index_at_long_wavelengths": 1.62, "electronic_permittivity": 2.61, "refractive_index_at_589_nm": 1.66, "refractive_index_at_589_nm_by_polarisation": {"across c": 1.66, "along c": 1.65}, "birefringence_at_long_wavelengths": 0.01, "birefringence_at_589_nm": 0.011, "abbe_number": 19, "onset_of_direct_absorption_at_1_per_μm_eV": 4.08, "onset_above_band_gap_eV": 0.68, "onset_of_direct_absorption_at_10_per_μm_eV": 4.84, "direct_absorption_at_589_nm_per_μm": 0, "efficiency_of_an_ideal_solar_cell_0.5_μm_thick_by_direct_absorption_percent": 0.1}, "ground_state": {"method": "r²SCAN", "program": "dft", "energy_above_hull_meV_per_atom": 58, "magnetic_order": "none"}, "notes_on_the_results": {"notes": ["Every transition is moved up by 0.56 eV, which makes the least direct gap 3.71 eV, as in HSE06. The band gap in HSE06 is 3.39 eV, and without phonons nothing is absorbed between the two.", "The transition across r²SCAN's least direct gap, at Γ, is forbidden or nearly so: its Kane energy 2|p|²/m is under 0.01 eV. The first transition at that point whose mean Kane energy is 1 eV or more lies 0.54 eV higher.", "Direct absorption that is under 1 per μm, but can still matter in a thick piece, begins at the least direct gap of 3.71 eV.", "Some polarisation reaches 1 per μm at 3.98 eV, and at 4.10 eV all of them do, a spread of 0.12 eV. By axis, it is first reached at 4.10 eV across c and 3.98 eV along c.", "Up to 11 eV, the mean ε₂, smoothed by 0.1 eV, has peaks of 3.3 at 5.7 eV, 4.4 at 6.5 eV and 2.5 at 7.7 eV."]}, "run_times": {"this_property": ["HSE06 single point with band energies (22 atoms, 3×3×3 k-mesh, bands at 5 k-points): 20 s on 16 vCPUs (Intel Xeon).", "r²SCAN single point with independent-particle optics (22 atoms, 36 k-points, 18-point k-mesh for the optics, 135 bands, k·p interpolation between the k-points): 58 s on 4 vCPUs (Intel Xeon).", "r²SCAN single point with independent-particle optics (22 atoms, 36 k-points, 1 k-point for the optics, 40 empty bands): 27 s on 4 vCPUs (Intel Xeon).", "Together these used 11 vCPU-minutes."]}}